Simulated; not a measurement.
{"material": "amorphous Ge₂Sc₂O₇ on 4H-SiC", "family": "amorphous insulators on GaN and silicon carbide", "design": {"channel": "4H-SiC", "host": "Ge", "guest": "Sc", "share": 0.5, "nitrogen": 0}, "what": "one cell of amorphous Ge₂Sc₂O₇", "formula": "Sc20Ge20O70", "method": "Quenched from the melt with the learned potential PET-MAD, which also gave the vibrations, and relaxed with its cell in r²SCAN (our DFT code). The gap with vibrations is from one snapshot, so its difference from the gap at rest is noisy. A gap is at Γ. It passes over one filled level for every 20 anions, and up to as many empty ones that are spread over fewer than ten atoms. The optical permittivity is from r²SCAN in VASP.", "check_against_measurements": {"summary": "Barriers for holes were compared with 18 photoemission values from three groups, mostly of simple oxides on GaN. A change of insulator within one group's values was 0.63 eV off, against 1.03 eV for predicting no change, but among the metal oxides alone it was hardly better than predicting no change. Barriers for electrons failed the same check (1.6 eV off, no better than no change), and oxynitrides, the interface's own dipole and the other properties are unchecked.", "properties": {"barrier for holes": {"bar": "missed, with an error in a change of 0.63 eV, where 0.5 was allowed and predicting no change gives 1.03", "least_change_taken_as_resolved": "0.65 eV"}}, "failed": {"barrier for electrons": "an error in a change of 1.63 eV, against a bar of 0.50 and 1.60 for predicting no change"}}, "known_limit": "Against 12 measured cases on GaN and SiC, ten of this method's conduction edges were within about 0.8 eV, as often high as low. MgO's was about 3 eV too low, and that of an oxide of Al and Ti 1.5 eV too high. So a change in the barrier for electrons between insulators was no better than predicting none.", "caveats": ["By our own rule, a cell is partly crystallised if its cations' strongest Bragg peak is over half a perfect crystal's. Glassy ones have 0.15 to 0.4 of it, and some lie between.", "The hybrid's gaps of these glasses can miss those of real films by about 2 eV either way. Silica's is 9.9 eV against a measured 8.9 (Afanas'ev and Stesmans, 2000), and MgO's barriers on GaN are 2.3 eV for holes and 0.1 for electrons, against a measured 1.2 and 2.8 (Supardan and colleagues, 2019)."], "quench_ps": 14.4, "partly_crystallised": false, "density_g_cm3": 3.798, "optical_permittivity_zz": 3.352, "gap_ev": {"r2scan": 3.832, "hse06": 4.961, "dielectric_dependent_pbe0": 6.191, "dielectric_dependent_pbe0_with_vibrations": 5.876}, "cations": {"Ge": {"anions_around": 4.15, "median_bond_angstrom": 1.76}, "Sc": {"anions_around": 5.8, "median_bond_angstrom": 2.124}}, "largest_force_left_ev_angstrom": 0.06, "structure_from_learned_potential": {"lattice_angstrom": [[11.6, 0.0, 0.0], [0.0, 11.6, 0.0], [0.0, 0.0, 11.6]], "sites_fractional": [["Ge", 0.9695, 0.2359, 0.9475], ["O", 0.4107, 0.0499, 0.932], ["O", 0.1766, 0.5624, 0.5493], ["Sc", 0.2454, 0.2497, 0.5347], ["O", 0.1142, 0.5268, 0.987], ["Sc", 0.902, 0.0971, 0.3372], ["O", 0.4105, 0.8854, 0.7226], ["O", 0.2429, 0.8773, 0.2413], ["Sc", 0.3417, 0.5199, 0.3412], ["O", 0.326, 0.522, 0.024], ["O", 0.5245, 0.4509, 0.7118], ["O", 0.8052, 0.1075, 0.6309], ["O", 0.6112, 0.2289, 0.5581], ["Sc", 0.4996, 0.2844, 0.1965], ["O", 0.5493, 0.7514, 0.5323], ["Ge", 0.2618, 0.8997, 0.7045], ["O", 0.2163, 0.9083, 0.8507], ["Sc", 0.8986, 0.9761, 0.0995], ["O", 0.1138, 0.2859, 0.9241], ["O", 0.7921, 0.9658, 0.94], ["Sc", 0.0487, 0.6013, 0.1639], ["O", 0.9413, 0.1369, 0.0525], ["O", 0.7318, 0.7138, 0.9501], ["Sc", 0.5506, 0.5682, 0.5784], ["O", 0.0038, 0.9839, 0.2412], ["Ge", 0.1111, 0.3394, 0.3159], ["O", 0.5758, 0.8718, 0.8723], ["Ge", 0.7499, 0.9805, 0.5549], ["O", 0.7616, 0.7648, 0.3361], ["Sc", 0.86, 0.0195, 0.7845], ["O", 0.7536, 0.9017, 0.6865], ["O", 0.699, 0.8668, 0.1219], ["Sc", 0.8407, 0.3938, 0.3729], ["Ge", 0.6901, 0.8566, 0.968], ["Sc", 0.5824, 0.8431, 0.6844], ["O", 0.3892, 0.6519, 0.2247], ["Ge", 0.2269, 0.6322, 0.9644], ["Ge", 0.6532, 0.7666, 0.2296], ["O", 0.8867, 0.5561, 0.2539], ["O", 0.3893, 0.9426, 0.4548], ["O", 0.8407, 0.9729, 0.4412], ["O", 0.8544, 0.3322, 0.9811], ["Ge", 0.0709, 0.8578, 0.8812], ["O", 0.4133, 0.8233, 0.0678], ["O", 0.1592, 0.585, 0.3123], ["Sc", 0.7765, 0.5007, 0.1145], ["Ge", 0.4574, 0.8067, 0.4282], ["O", 0.4586, 0.5095, 0.4581], ["O", 0.5991, 0.9838, 0.5429], ["O", 0.3607, 0.2533, 0.0782], ["Ge", 0.4547, 0.1809, 0.9785], ["Ge", 0.0932, 0.8698, 0.2801], ["O", 0.8258, 0.3611, 0.6098], ["Ge", 0.2385, 0.9851, 0.4655], ["O", 0.7482, 0.5315, 0.4356], ["O", 0.9992, 0.4516, 0.8021], ["Ge", 0.0755, 0.5705, 0.4362], ["O", 0.3321, 0.7153, 0.4387], ["O", 0.5868, 0.1891, 0.0604], ["O", 0.9579, 0.6613, 0.4635], ["O", 0.509, 0.1884, 0.3282], ["Sc", 0.521, 0.2827, 0.6998], ["Sc", 0.4022, 0.8828, 0.9111], ["O", 0.0144, 0.7511, 0.2384], ["O", 0.7469, 0.4932, 0.8563], ["O", 0.239, 0.3621, 0.3948], ["O", 0.5244, 0.5498, 0.9291], ["O", 0.4626, 0.2871, 0.8702], ["Sc", 0.491, 0.5496, 0.1043], ["Ge", 0.835, 0.6397, 0.374], ["O", 0.0222, 0.8916, 0.0154], ["O", 0.6446, 0.6281, 0.1705], ["O", 0.6768, 0.2793, 0.7911], ["O", 0.3943, 0.6238, 0.6585], ["O", 0.7933, 0.352, 0.2135], ["Sc", 0.4003, 0.5402, 0.8145], ["O", 0.0936, 0.7025, 0.8787], ["Ge", 0.1299, 0.3691, 0.7855], ["Ge", 0.7599, 0.2369, 0.5626], ["O", 0.9942, 0.9235, 0.7726], ["Ge", 0.2797, 0.67, 0.5767], ["O", 0.1939, 0.7079, 0.0934], ["Ge", 0.7475, 0.6399, 0.8187], ["O", 0.2556, 0.4387, 0.8236], ["O", 0.5297, 0.8269, 0.2969], ["O", 0.199, 0.7789, 0.6404], ["O", 0.8955, 0.6561, 0.7929], ["Sc", 0.4908, 0.1191, 0.4742], ["O", 0.0273, 0.2196, 0.3278], ["O", 0.1228, 0.8969, 0.4288], ["Sc", 0.7645, 0.2202, 0.1061], ["O", 0.1256, 0.3949, 0.1755], ["O", 0.9148, 0.5792, 0.0313], ["O", 0.3264, 0.6952, 0.8716], ["O", 0.2215, 0.0139, 0.6164], ["Sc", 0.6048, 0.4008, 0.9066], ["O", 0.6204, 0.415, 0.0814], ["O", 0.797, 0.087, 0.2033], ["Ge", 0.3171, 0.7695, 0.1661], ["O", 0.2514, 0.1237, 0.4176], ["O", 0.397, 0.2139, 0.5943], ["Ge", 0.9862, 0.5822, 0.8949], ["O", 0.1354, 0.2925, 0.661], ["O", 0.015, 0.4306, 0.4088], ["O", 0.4264, 0.434, 0.2204], ["Sc", 0.2342, 0.377, 0.0389], ["O", 0.9211, 0.19, 0.8116], ["O", 0.8052, 0.2291, 0.4193], ["Sc", 0.8286, 0.3522, 0.782], ["O", 0.6489, 0.6769, 0.7125]]}, "structure_after_r2scan": {"lattice_angstrom": [[11.219, -0.192, 0.195], [-0.192, 11.545, 0.092], [0.195, 0.092, 11.727]], "sites_fractional": [["Ge", 0.9589, 0.2533, 0.9534], ["O", 0.4053, 0.0376, 0.937], ["O", 0.1629, 0.5673, 0.5418], ["Sc", 0.2385, 0.2335, 0.5518], ["O", 0.0929, 0.5335, 0.9991], ["Sc", 0.9239, 0.0889, 0.3479], ["O", 0.4122, 0.8955, 0.7128], ["O", 0.2609, 0.8775, 0.2246], ["Sc", 0.3337, 0.5188, 0.3416], ["O", 0.3147, 0.5082, 0.0262], ["O", 0.5186, 0.4479, 0.6848], ["O", 0.8204, 0.1085, 0.6263], ["O", 0.6162, 0.2305, 0.5569], ["Sc", 0.4942, 0.2836, 0.1971], ["O", 0.5618, 0.7527, 0.5201], ["Ge", 0.2605, 0.9108, 0.694], ["O", 0.2179, 0.9094, 0.8412], ["Sc", 0.8973, 0.9762, 0.1012], ["O", 0.113, 0.3047, 0.9396], ["O", 0.7947, 0.9674, 0.9368], ["Sc", 0.0411, 0.6235, 0.1562], ["O", 0.9291, 0.1433, 0.0513], ["O", 0.701, 0.7077, 0.951], ["Sc", 0.5602, 0.5659, 0.5536], ["O", 0.0263, 0.0032, 0.2244], ["Ge", 0.1103, 0.3206, 0.3545], ["O", 0.5785, 0.8792, 0.8592], ["Ge", 0.7623, 0.9776, 0.5553], ["O", 0.7591, 0.7737, 0.3245], ["Sc", 0.8629, 0.0283, 0.7847], ["O", 0.758, 0.9001, 0.6863], ["O", 0.7032, 0.8675, 0.1133], ["Sc", 0.8216, 0.4021, 0.3815], ["Ge", 0.6851, 0.8564, 0.9613], ["Sc", 0.5812, 0.8415, 0.6773], ["O", 0.3857, 0.6426, 0.2159], ["Ge", 0.2285, 0.6125, 0.9496], ["Ge", 0.649, 0.7662, 0.2197], ["O", 0.8774, 0.5594, 0.2623], ["O", 0.398, 0.9364, 0.4593], ["O", 0.8642, 0.9612, 0.4476], ["O", 0.8344, 0.3379, 0.997], ["Ge", 0.068, 0.8553, 0.8777], ["O", 0.4417, 0.8107, 0.0576], ["O", 0.1466, 0.5778, 0.2994], ["Sc", 0.7687, 0.4983, 0.1267], ["Ge", 0.4615, 0.8029, 0.4231], ["O", 0.4716, 0.5127, 0.4303], ["O", 0.6097, 0.9882, 0.5381], ["O", 0.3567, 0.2259, 0.0894], ["Ge", 0.4498, 0.1689, 0.9804], ["Ge", 0.1078, 0.8844, 0.2648], ["O", 0.8261, 0.3661, 0.5956], ["Ge", 0.2519, 0.9943, 0.4536], ["O", 0.7301, 0.5463, 0.4465], ["O", 0.9923, 0.4589, 0.8103], ["Ge", 0.0652, 0.5677, 0.4286], ["O", 0.329, 0.7118, 0.4302], ["O", 0.5903, 0.1951, 0.0509], ["O", 0.9519, 0.6644, 0.459], ["O", 0.5447, 0.1971, 0.3237], ["Sc", 0.5203, 0.2803, 0.7006], ["Sc", 0.4007, 0.8713, 0.903], ["O", 0.0146, 0.7681, 0.2358], ["O", 0.7418, 0.4856, 0.8482], ["O", 0.2388, 0.3669, 0.424], ["O", 0.5282, 0.522, 0.9263], ["O", 0.4577, 0.2796, 0.8742], ["Sc", 0.4809, 0.5426, 0.0953], ["Ge", 0.8253, 0.6506, 0.3743], ["O", 0.0177, 0.8848, 0.0127], ["O", 0.6386, 0.6244, 0.1725], ["O", 0.6785, 0.2728, 0.7889], ["O", 0.3934, 0.6294, 0.6403], ["O", 0.786, 0.3521, 0.2266], ["Sc", 0.4258, 0.5524, 0.7949], ["O", 0.0931, 0.7017, 0.8692], ["Ge", 0.1349, 0.3895, 0.8045], ["Ge", 0.7691, 0.2319, 0.556], ["O", 0.9971, 0.9317, 0.7735], ["Ge", 0.2713, 0.6744, 0.5712], ["O", 0.2018, 0.7086, 0.0753], ["Ge", 0.7281, 0.6341, 0.8232], ["O", 0.2421, 0.5007, 0.8176], ["O", 0.5237, 0.8272, 0.2863], ["O", 0.1961, 0.7894, 0.6297], ["O", 0.8821, 0.6657, 0.8016], ["Sc", 0.4954, 0.1242, 0.4677], ["O", 0.0657, 0.188, 0.4152], ["O", 0.1296, 0.9136, 0.4117], ["Sc", 0.7625, 0.2112, 0.1303], ["O", 0.1125, 0.3385, 0.208], ["O", 0.8945, 0.5968, 0.0369], ["O", 0.3438, 0.6947, 0.8746], ["O", 0.2181, 0.0244, 0.6032], ["Sc", 0.6152, 0.3711, 0.9266], ["O", 0.6038, 0.4118, 0.1022], ["O", 0.8053, 0.077, 0.2203], ["Ge", 0.3274, 0.7636, 0.1506], ["O", 0.3045, 0.1302, 0.4113], ["O", 0.3975, 0.2081, 0.5998], ["Ge", 0.9734, 0.5901, 0.9007], ["O", 0.1596, 0.3057, 0.6888], ["O", 0.0017, 0.4229, 0.4156], ["O", 0.3796, 0.4138, 0.2094], ["Sc", 0.2439, 0.3599, 0.0923], ["O", 0.9213, 0.2061, 0.8168], ["O", 0.8207, 0.2262, 0.4141], ["Sc", 0.8307, 0.3587, 0.7652], ["O", 0.6238, 0.6694, 0.7215]]}, "run_times": ["r²SCAN and HSE06 on the channel's crystal in our DFT code (8 atoms): 8 s on 16 vCPUs (Intel Xeon).", "melt, quench and vibrations of the glass with PET-MAD, 6 runs (110 atoms): 2,510 to 2,590 s each on 4 vCPUs (AMD EPYC).", "r²SCAN relaxation of the glass in our DFT code, 6 runs (110 atoms): 174 to 908 s each on 16 vCPUs (AMD EPYC, Intel Xeon).", "levels of the glass in our DFT code, once with HSE06 and twice with dielectric-dependent PBE0, 6 runs (110 atoms): 329 to 1,428 s each on 16 vCPUs (AMD EPYC).", "melt and quench of the insulator on the channel with PET-MAD, 10 runs (279 atoms): 670 to 2,472 s each on 16 vCPUs (AMD EPYC, Intel Xeon).", "r²SCAN relaxation of the stack in our DFT code, 10 runs (375 atoms): 186 to 394 s each on 16 vCPUs (AMD EPYC, Intel Xeon)."]}